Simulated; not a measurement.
{"material": "amorphous InGaZnO₄", "defect": "Pb in place of In", "method": "These results are calculated by density functional theory, in the hybrid HSE06 unless a key names another functional. The film is modelled by 6 periodic cells, with no surface, which were chosen from 8 for a low energy and a wide gap. First the learned potential PET-MAD-S 1.6 quenched them from the melt at about 60 K/ps, with springs to keep hot anions from pairing. r²SCAN then aged each by keeping whichever of over 100 local disturbances lowered it, and r²SCAN+rVV10 relaxed it to zero stress. Plain r²SCAN then relaxed its atoms once more. Each site is a random In atom of a cell. The film only relaxes about the defect, and isn't melted or annealed with it, so an impurity that was there during growth may be bonded otherwise. Our plane-wave PAW DFT code relaxed each charge at fixed volume and spin, first in r²SCAN (500 eV) from distorted starts and from the neighbouring charges' structures, and then in HSE06 (450 eV) from the best of those, at the k-point (¼, ¼, ¼), with Γ too for the band edges. Spin–orbit coupling and zero-point motion are left out. Charged cells have Kumagai and Oba's correction, and vertical levels that of Gake et al., both in our own code, with the film's dielectric constants from perturbation theory in r²SCAN, at Γ in one to three of its cells.", "known_error": "In our tests, mostly on vacancies, H and main-group guests in oxides and nitrides, a site's thermodynamic level in HSE06 moved by 0.05 eV in VASP at the same structures (root mean square), by 0.2 in a cell four times as large, and by 0.2 with 60% more starts, which moved a mean of six sites by 0.1. Most hardly moved, and a few by 1 eV or more. Those starts moved HSE06's vertical levels by 0.4 eV, and formation energies in both HSE06 and r²SCAN by 0.2, apart from two sites in Si₃N₄. Where we compared them, HSE06's gaps of such cells lay from about 1.5 eV under measured ones (SiO₂ and AlN) to about 1 over (Nb₂O₅), so whether a level near an edge is in a real film's gap isn't settled.", "check_against_measurements": "In HSE06, eleven vertical levels in amorphous oxides were 0.9 eV from measured absorption, photoemission and detrapping energies (root mean square), which misses our bar of 0.6, though an absorption also has the attraction that these leave out. The error in a change was 1.2 eV, against 2.1 for predicting none. HSE06's thermodynamic levels in two silicate glasses failed against redox potentials in melts: under 80% of pairs were in order, and changes were worse than predicting none. A melt compensates each charge and these cells don't, and the errors follow the defect's charge, by about 1 eV for each unit.", "definitions": "A level is the Fermi level at which two relaxed charges are equal in energy, whatever barrier lies between them. A vertical level keeps the atoms of its first charge, and has no attraction between electron and hole. Each method's edges are its own highest filled and lowest empty levels of the same cell with nothing added. They can be tail states, and they and the film's own traps can lie on the miscoordinated atoms that a fast quench leaves. U is the level at which a charge gains an electron less that at which it loses one. It is given only at sites where every carrier is on or beside the defect, and the spin on the Pb changes in both steps with no bond between anions made or broken, so its mean needn't be the difference of the mean levels. A carrier counts as spread if under about half of it lies in a sphere of 15 atoms' volume. So small a cell can't hold a shallow, hydrogen-like state. A state with no unpaired electron is spin-restricted. Each method has its own state of each charge, which is the lowest that it found, except that one with a spread carrier has to be 0.7 eV lower to count, and one with a carrier trapped elsewhere 0.5 eV. Charges that weren't tried can be lower, as the film itself can trap further carriers. A bond is any contact within 0.45 Å of the covalent radii's sum that no third atom bridges at over 80°. Formation energies have the Fermi level at the method's own valence edge, and exchange atoms with fcc Pb and tetragonal In. They leave out what the glass itself gained, where undoing the defect shows a gain. If the Pb held all the change, its formal valence would be the charge plus 3. An atom's spin or share is that in its Voronoi cell.", "charges_tried": ["+1", "0", "−1"], "site": "2 of 6", "place_angstrom": [5.02, 1.25, 7.4], "bonds_of_the_In_that_was_there_in_r2scan": "O at 2.04, O at 2.07, O at 2.17, O at 2.17, O at 2.29 Å", "the_host_cells_atoms_by_number_of_bonds_in_r2scan": {"Ga": {"4": 6, "5": 8, "6": 1}, "In": {"5": 10, "6": 5}, "O": {"3": 24, "4": 36}, "Zn": {"4": 9, "5": 6}}, "structure_before_relaxing_made_from_the_r2scan_host": {"lattice_angstrom": [[10.762, 0.066, 0.097], [0.063, 10.805, 0.177], [0.095, 0.18, 10.939]], "positions_angstrom": {"Ga1": [2.59, 1.94, 9.95], "Ga2": [9.46, 5.18, 1.3], "Ga3": [8.39, 5.13, 3.94], "Ga4": [1.26, 4.55, 8.1], "Ga5": [6.29, 9.72, 11.12], "Ga6": [4.01, 0.73, 1.12], "Ga7": [6.74, 2.55, 2.58], "Ga8": [10.68, 6.8, 5.81], "Ga9": [8.2, 8.57, 4.91], "Ga10": [0.87, 7.82, 10.65], "Ga11": [3.27, 10.95, 4.59], "Ga12": [10.82, 9.31, 8.26], "Ga13": [5.03, 8.96, 6.16], "Ga14": [10.84, 10.17, 5.41], "Ga15": [7.65, 3.0, 7.92], "In16": [9.28, 6.02, 9.02], "In17": [0.11, 2.49, 3.29], "In18": [4.53, 4.32, 8.61], "In19": [1.58, 4.73, 0.12], "In20": [3.79, 6.86, 1.08], "In21": [2.47, 7.81, 7.76], "In22": [6.45, 4.66, 0.59], "In23": [7.12, 6.26, 6.6], "In24": [5.58, 7.35, 9.18], "In25": [9.94, 1.98, 0.24], "In26": [10.5, 1.49, 8.12], "In27": [7.66, 9.73, 8.04], "In28": [9.11, 10.71, 2.88], "In29": [1.54, -0.77, 1.87], "O30": [0.79, 1.58, 9.8], "O31": [6.65, 2.2, 6.33], "O32": [8.01, 4.81, 7.81], "O33": [10.56, 5.55, 7.14], "O34": [3.7, 5.92, 4.23], "O35": [1.93, 3.27, 3.97], "O36": [2.5, 5.78, 7.56], "O37": [8.74, 2.41, 9.47], "O38": [5.19, 3.3, 3.35], "O39": [0.21, 6.23, 1.0], "O40": [3.24, 0.99, 2.78], "O41": [0.17, 4.73, 9.59], "O42": [0.91, 6.65, 4.17], "O43": [9.47, 10.35, 9.03], "O44": [1.7, 10.01, 4.28], "O45": [2.45, 6.85, 10.43], "O46": [6.78, 5.02, 4.88], "O47": [5.78, 6.3, 1.88], "O48": [5.98, 2.78, 8.81], "O49": [10.55, 3.63, 1.44], "O50": [3.52, 1.16, 5.84], "O51": [9.92, 0.97, 4.46], "O52": [4.34, 8.73, 8.19], "O53": [4.11, 3.74, 6.53], "O54": [4.89, 8.53, 10.82], "O55": [5.25, 6.01, 7.52], "O56": [10.02, 9.07, 4.0], "O57": [6.51, 7.97, 5.59], "O58": [0.98, 3.03, 7.03], "O59": [4.65, 9.75, 4.46], "O60": [8.87, 6.41, 2.65], "O61": [7.66, 8.47, 0.38], "O62": [3.41, 2.37, 0.53], "O63": [7.3, 1.08, 3.52], "O64": [8.87, 6.82, 5.34], "O65": [8.54, 0.46, 0.73], "O66": [9.07, 2.29, 6.86], "O67": [7.85, 4.05, 2.41], "O68": [2.81, 10.54, 0.41], "O69": [7.53, 7.61, 8.38], "O70": [5.66, 10.69, 1.51], "O71": [9.84, 4.11, 4.41], "O72": [6.04, 10.35, 6.89], "O73": [6.3, 2.59, 0.79], "O74": [10.92, 0.94, 1.97], "O75": [0.5, 8.24, 6.59], "O76": [1.64, 9.1, 9.21], "O77": [10.29, 7.79, 9.43], "O78": [2.63, 3.78, 9.35], "O79": [3.59, 0.92, 8.82], "O80": [8.37, 5.52, 10.86], "O81": [0.57, 10.71, 7.01], "O82": [2.87, 4.91, 1.76], "O83": [3.44, 7.96, 5.93], "O84": [5.09, 5.59, 10.27], "O85": [6.61, 10.75, 9.64], "O86": [8.71, 9.92, 6.14], "O87": [10.83, 8.96, 1.07], "O88": [7.55, 9.1, 3.23], "O89": [2.63, 8.15, 2.28], "Zn90": [9.31, 9.74, 10.92], "Zn91": [3.38, 3.04, 2.48], "Zn92": [2.5, 2.79, 5.85], "Zn93": [7.36, 7.53, 2.01], "Zn94": [2.01, 5.19, 3.55], "Zn95": [7.1, 1.61, 10.35], "Zn96": [2.75, 7.88, 4.16], "Zn97": [6.07, 10.35, 3.41], "Zn98": [5.56, 3.35, 5.28], "Zn99": [5.35, 5.39, 3.52], "Zn100": [10.04, 3.86, 6.28], "Zn101": [10.63, 7.55, 2.73], "Zn102": [8.13, 1.13, 5.47], "Zn103": [3.49, 9.87, 9.66], "Zn104": [3.84, 5.79, 6.11], "Pb105": [5.02, 1.25, 7.4]}}, "gap_in_hse06_ev": 2.61, "gap_in_r2scan_ev": 1.39, "levels": [{"charges": "+1/0", "above_valence_edge_in_hse06_ev": 2.52, "below_conduction_edge_in_hse06_ev": 0.09, "above_valence_edge_in_r2scan_ev": 1.55}, {"charges": "0/−1", "above_valence_edge_in_hse06_ev": 2.15, "below_conduction_edge_in_hse06_ev": 0.47, "above_valence_edge_in_r2scan_ev": 1.29}, {"charges": "+1/−1", "above_valence_edge_in_hse06_ev": 2.33, "below_conduction_edge_in_hse06_ev": 0.28, "above_valence_edge_in_r2scan_ev": 1.42}], "vertical_levels": [{"from_charge": "0", "to_charge": "+1", "above_valence_edge_in_hse06_ev": 1.1, "below_conduction_edge_in_hse06_ev": 1.51}, {"from_charge": "0", "to_charge": "−1", "above_valence_edge_in_hse06_ev": 3.0, "below_conduction_edge_in_hse06_ev": -0.39, "notes_on_hse06": ["Here it lies within the conduction band."]}, {"from_charge": "−1", "to_charge": "0", "above_valence_edge_in_hse06_ev": 0.96, "below_conduction_edge_in_hse06_ev": 1.66}], "u_by_charge_in_hse06_ev": {"0": -0.37}, "states_in_hse06": [{"charge": "+1", "unpaired_electrons": 0, "lowest_of_the_charges_tried_at_fermi_levels": "below 2.33 eV", "formation_energy_in_r2scan_ev": 0.88, "correction_included_in_hse06_ev": 0.2, "bonds_of_the_added_Pb": "O at 2.06, O at 2.08, O at 2.16, O at 2.17, O at 2.29, O at 2.41 Å", "other_minima": [{"uncorrected_energy_over_this_in_hse06_ev": 0.23, "unpaired_electrons": 0}], "unpaired_electrons_tried_in_either_method": [0], "starts": {"HSE06": 2, "r²SCAN": 7}, "largest_force_ev_per_angstrom": 0.025, "relaxed_positions_of_atoms_that_moved_over_0.15_angstrom": {"O50": [3.36, 1.08, 5.88], "O53": [4.16, 3.52, 6.62]}}, {"charge": "0", "unpaired_electrons": 1, "carriers": "on or beside the defect", "formation_energy_in_r2scan_ev": 2.43, "bonds_of_the_added_Pb": "O at 2.12, O at 2.13, O at 2.20, O at 2.28 Å", "atoms_with_most_spin": [{"atom": "Pb105", "spin": 0.27}, {"atom": "O79", "spin": 0.2, "from_the_added_atom_angstrom": 2.1, "bonds": "Ga at 1.82, Zn at 1.96, Pb at 2.13 Å"}, {"atom": "O31", "spin": 0.17, "from_the_added_atom_angstrom": 2.3, "bonds": "Zn at 1.92, Ga at 2.01, Zn at 2.10, Pb at 2.28 Å"}], "unpaired_electrons_tried_in_either_method": [1], "starts": {"HSE06": 2, "r²SCAN": 13}, "largest_force_ev_per_angstrom": 0.034, "relaxed_positions_of_atoms_that_moved_over_0.15_angstrom": {"Ga2": [9.33, 5.06, 1.33], "Ga15": [7.7, 3.09, 8.05], "In18": [4.41, 4.43, 8.52], "In22": [6.34, 4.41, 0.07], "O31": [6.68, 2.31, 6.5], "O32": [8.23, 4.84, 7.68], "O33": [10.71, 5.63, 7.14], "O36": [2.63, 5.78, 7.65], "O39": [0.06, 6.16, 0.98], "O40": [3.42, 1.08, 2.87], "O47": [5.77, 6.2, 1.75], "O48": [6.16, 3.39, 9.12], "O50": [3.32, 1.08, 5.91], "O67": [8.09, 3.92, 2.5], "O68": [2.72, 10.53, 0.53], "O79": [3.55, 0.8, 9.01], "O84": [4.94, 5.73, 10.2], "Zn95": [7.23, 1.51, 10.48], "Zn103": [3.39, 9.76, 9.79]}}, {"charge": "−1", "unpaired_electrons": 0, "carriers": "on or beside the defect", "lowest_of_the_charges_tried_at_fermi_levels": "above 2.33 eV", "formation_energy_in_r2scan_ev": 3.72, "correction_included_in_hse06_ev": 0.0, "bonds_of_the_added_Pb": "O at 2.23, O at 2.30, O at 2.35 Å", "other_minima": [{"uncorrected_energy_over_this_in_hse06_ev": 0.1, "unpaired_electrons": 0}], "unpaired_electrons_tried_in_either_method": [0, 2], "starts": {"HSE06": 2, "r²SCAN": 28}, "largest_force_ev_per_angstrom": 0.035, "relaxed_positions_of_atoms_that_moved_over_0.15_angstrom": {"Ga2": [9.31, 5.12, 1.36], "Ga15": [7.78, 3.01, 8.09], "In18": [4.37, 4.5, 8.52], "In22": [6.55, 4.14, -0.23], "In26": [11.3, 1.46, 7.98], "O30": [0.69, 1.73, 9.9], "O31": [7.0, 2.31, 6.46], "O32": [8.18, 4.82, 7.74], "O37": [8.35, 2.75, 9.93], "O47": [5.66, 6.5, 2.0], "O48": [6.05, 3.34, 8.94], "O50": [3.36, 1.16, 5.8], "O53": [4.19, 3.85, 6.43], "O54": [4.76, 8.56, 10.74], "O58": [1.18, 3.14, 6.94], "O66": [9.38, 2.19, 7.34], "O67": [8.05, 3.97, 2.5], "O71": [9.85, 4.09, 4.58], "O73": [6.21, 2.49, 0.93], "O79": [2.8, 0.85, 8.63], "O81": [0.65, 10.54, 6.96], "Zn92": [2.65, 2.92, 5.66], "Zn95": [7.12, 1.36, 10.66], "Zn98": [5.79, 3.37, 5.43], "Zn100": [10.01, 3.81, 6.46], "Zn102": [8.39, 1.18, 5.72], "Zn103": [3.29, 9.87, 9.65], "Pb105": [4.85, 1.21, 7.54]}}]}